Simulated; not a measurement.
{"formula": "LaAuSn", "space_group": "P6_3/mmc", "property": "optical response and colour of a metal", "method": {"name": "r²SCAN", "program": "dft", "known_error": "In our tests on 21 metals, its reflectance near 633 nm missed the measured one by 4 percentage points in the median, but by 19 to 28 in copper, TiN and AuAl₂, and in an earlier test by 38 in VN."}, "notes": ["The spectrum is that of independent particles, without local fields or spin–orbit coupling. The free electrons' damping isn't calculated, but taken as 0.1 eV. The transitions between bands are smeared by 0.1 eV, and their lifetimes, which would smooth peaks and dips, are left out.", "A reflectance is a flat surface's at normal incidence, and the colour is that of its mirror reflection in daylight. They and ε are means over polarisations. The film is free-standing and has that mean ε, and the sunlight is AM1.5G. The sphere is far smaller than the wavelength, and a value for a range is a mean over photon energy.", "r²SCAN puts the filled d bands of Au too high, so any transitions from them begin too low, in a true metal by some tenths of an eV. r²SCAN misplaces the f levels of La, so the transitions from or to them are unreliable.", "The lowest plasmon is taken as the first energy at which ε₁ rises through zero with an ε₂ under 2, or under 5 if that zero is sharp. The strongest peak of energy loss can lie far higher. Over 8 eV ε₁ often grazes zero, so the plasmon can be many eV wide, and another zero could have counted. Its energy hasn't been tested against measurement."], "values": {"unscreened_plasma_energy_of_free_electrons_eV": 1.64, "least_unscreened_plasma_energy_over_polarisations_eV": 0.94, "polarisation_of_plasmon_and_onset": "across c", "lowest_plasmon_eV": 11.94, "interband_onset_eV": null, "reflectance_percent": {"450 nm": 43, "550 nm": 45, "633 nm": 45, "650 nm": 46}, "permittivity_at_633_nm": {"ε1": 1.6, "ε2": 14}, "interband_ε2": {"0.5 eV": 11, "0.75 eV": 25, "1 eV": 47, "1.25 eV": 31, "1.5 eV": 29, "2 eV": 14, "3 eV": 9.8, "5 eV": 8.9}, "colour_CIELAB": {"L*": 73, "a*": -1, "b*": 2, "C*": 2}, "sunlight_absorbed_by_an_opaque_piece_percent": 48, "daylight_through_a_10_nm_film_percent": 31, "width_of_hyperbolic_range_eV": 0.0, "absorption_of_a_small_sphere_in_water_um2_per_um3": {"400 to 700 nm": 18, "700 to 1350 nm": 5.5}, "mean_interband_ε2_from_800_to_2500_nm": 31}, "structure": {"cell": {"a": 4.716, "c": 8.384}, "sites": [["La", "2a", 0, 0, 0], ["Au", "2c", "1/3", "2/3", 0.25], ["Sn", "2d", "1/3", "2/3", 0.75]], "relaxed_in": "r²SCAN", "starting_structure": "a calculated one from the Open Quantum Materials Database"}, "ground_state": {"method": "r²SCAN", "program": "dft", "energy_above_hull_meV_per_atom": 18, "magnetic_order": "none"}, "notes_on_the_results": {"notes": ["The free electrons' plasma energy is 1.64 eV (1.9 across c and 0.9 along c). The plasmon is given for light polarised across c, where the crystal conducts best. That polarisation's ε₁ first rises through zero at 0.26 eV, but with an ε₂ of 37 that is too damped to count as a plasmon. The lowest zero that is sharp, or has little loss, is the plasmon at 11.94 eV.", "Up to 8 eV, the mean ε₂ of the transitions between bands has local peaks of 57 at 0.9 eV and 13 at 3.7 eV. For light polarised across c, the ε₂ of the transitions between bands is already over 1 at 0.3 eV, the lowest energy that is looked at, so no onset is given. A clear window, in which it stays under 1 just above the plasmon, is looked for only where the plasmon lies under 5 eV.", "At 633 nm, by axis, ε is 0.83 + 16i across c and 3.0 + 9.7i along c. Depending on the polarisation, it reflects 49% across c and 37% along c, a contrast of 12 points.", "The absorption of a small sphere of it in water has no strong, clear peak between 0.5 and 5 eV, but rises to 59 μm² per μm³ by 5 eV. The sphere's plasmon needs ε₁ near −3.5 and a small ε₂.", "From 0.93 eV to 1.53 eV, ε₁ is negative for one polarisation and positive for another, and that is the widest of several such stretches. But to count as hyperbolic it has to be larger in size than ε₂ in both, and no such range is 0.05 eV wide. Within that stretch it comes nearest at 1.07 eV, where ε is 25 + 40i across c and −28 + 43i along c.", "The remaining notes are on the crystal's structure and ground state.", "The crystal lies 18 meV per atom above another structure of this formula, one from the Materials Project in space group P6_3mc."]}, "run_times": {"this_property": ["r²SCAN single point with independent-particle optics (6 atoms, 486 k-points, 114 bands, k·p interpolation between the k-points): 1.7 min on 4 vCPUs (Intel Xeon)."]}}